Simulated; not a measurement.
{"formula": "Ag6RuCl12", "space_group": "R-3", "property": "Mössbauer parameters", "of": {"nucleus": "99Ru"}, "method": {"name": "r²SCAN+rVV10", "program": "dft", "known_error": "In our tests its isomer shifts missed 11 measured ones by 0.06 mm/s on average, of a range of 1.9."}, "notes": ["The parameters are for atoms at rest. Velocities are for the γ ray of 89.4 keV. The coupling is eQVzz, for the excited level's tabulated quadrupole moment Q of +231 mb (Stone, IAEA, INDC(NDS)-0833, 2021).", "The hyperfine field rests on the calculated magnetic order, leaves out its orbital and dipolar parts, which can be as large, and isn't given as a value. In our tests on two oxides, with parallel spins, it was 0.9 and 2.9 times the measured one.", "The isomer shift is against Ru metal, from the density at the nucleus by a straight line that is fitted to the measured shifts of 11 sites. Four of those are complex ions, which we calculated in salts of our own choice. We haven't compared this nucleus's calculated couplings with measured ones.", "The gradients are those of the magnetic state, whose order, uneven filling of the orbitals or slight distortion can give a site a gradient or an asymmetry that the structure's symmetry forbids.", "The gradient at Ru depends on how its open d shell is filled, which spin–orbit coupling, left out here, can change. In our tests on four salts of Fe with nearly degenerate d orbitals, the splittings were mostly 1.6 to 3 times too large.", "The remaining notes are on the crystal's structure and ground state.", "Without a U, r²SCAN+rVV10 can turn an insulating oxide or halide with moments into a metal.", "r²SCAN+rVV10 can give a metal moments that are too large, or that the real one lacks, and can choose the wrong order."], "caution": "The crystal's structure or ground state is in some doubt; see the notes after the results.", "structure": {"cell": {"a": 11.293, "c": 11.632}, "sites": [["Ag", "18f", 0.0273, 0.2607, 0.6384], ["Ru", "3a", 0, 0, 0], ["Cl", "18f", 0.011, 0.2035, 0.3833], ["Cl", "18f", 0.029, 0.1811, 0.8859]], "relaxed_in": "r²SCAN+rVV10", "starting_structure": "a calculated one from the Alexandria database"}, "values": {"sites": {"Ru": {"isomer_shift_mm_per_s": -0.39, "quadrupole_coupling_mm_per_s": 0.23, "Vzz_1e21_V_per_m2": 2.93, "asymmetry": 0, "Vzz_axis": "along c", "contact_hyperfine_field_T": null}}}, "ground_state": {"method": "r²SCAN+rVV10", "program": "dft", "energy_above_hull_meV_per_atom": 8, "magnetic_order": "ferromagnetic", "kind_of_order_is_decided_in_this_method": false}, "notes_on_the_results": {"notes": ["At Ru the calculation gives a contact hyperfine field of −27.3 T, counted as positive along the crystal's net spin moment.", "By Löwdin's projections, Ru's d orbitals hold 6.61 electrons, and dxy + dx²−y² − (dxz + dyz)/2 − dz² is +0.08, with z along the axis of Vzz. These counts move charge from anions to cations, so they compare only between sites with like neighbours, and to about 0.03 electron. A positive imbalance makes Vzz more positive, but uneven p orbitals, which aren't counted, often outweigh it.", "The remaining notes are on the crystal's structure and ground state.", "The crystal's relaxation moved far from the starting structure.", "The crystal's strongest bonds, judged by their lengths, formed layers before its relaxation, and now form a three-dimensional network.", "The magnetic order is undecided, since the lowest states are too close to rank with confidence.", "The Ru ions lie on a symmetry axis and, by a rough count from the net moment, may have their d level partly filled. Uniform strains that split it led to no clearly lower state, but no run started from a Jahn–Teller distortion that alternates from ion to ion. So r²SCAN+rVV10 could have missed a gap that needs such a distortion, or an order of the orbitals or charges.", "The ground state leaves out spin–orbit coupling, which is strong on Ru, and can change or remove the moments, and with them the order and any gap."]}, "run_times": {"this_property": ["r²SCAN+rVV10 single point with electric field gradients, 2 runs (19 atoms, spin-polarised): 77 s (250 k-points) and 4.2 min (540 k-points) on 16 vCPUs (Intel Xeon).", "r²SCAN+rVV10 single point (19 atoms, 432 k-points, spin-polarised): 3.6 min on 16 vCPUs (Intel Xeon).", "Together these used 2.4 vCPU-hours."]}}